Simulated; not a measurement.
{"formula": "Li3PaGe2Se6", "space_group": "C2/m", "property": "effective masses", "method": {"name": "r²SCAN without spin–orbit coupling or phonons, as the bare bands' conductivity masses, averaged over each edge's carriers at 300 K", "program": "The DFT code and BoltzTraP2 26.3.1"}, "notes": ["A carrier's mass is the harmonic mean over directions.", "The distance to the next band is the least at one k-point, among the states within 0.1 eV of the edge.", "A density-of-states mass gives the effective density of states at 300 K, and can lie under the conductivity mass where a band isn't parabolic.", "Values are capped at 50 mₑ. A heavier mass is only rough, and the interpolation's noise can make it far too light.", "In reality an actinide's 5f bands are much changed by spin–orbit coupling and by correlation, which are left out, so the figures for any edge that is made of them are only a rough guide.", "Coordinates of k are in the reciprocal axes of the conventional cell.", "The remaining notes are on the crystal's structure and ground state.", "Few compounds of Pa have been made, so a missing competing phase is likelier than usual.", "With spin–orbit coupling a gap in r²SCAN is usually too narrow, so it needn't be nearer the real one than the gap without."], "caution": "Some of these results are doubtful; see the notes after them.", "values": {"electron_mass_mₑ": 38, "electron_masses_by_direction_mₑ": {"at 8° from a": 29, "along b": 30, "at 8° from the normal to the ab plane": "over 50"}, "electron_density_of_states_mass_mₑ": 17, "effective_density_of_conduction_states_at_300_K_per_cm3": 1.7e+21, "conduction_bottom_at": "zone-boundary point k = (0, 1, 0.5)", "distance_to_the_next_conduction_band_eV": 0.05, "hole_mass_mₑ": 0.54, "hole_masses_by_direction_mₑ": {"at 4° from a": 0.32, "along b": 0.56, "at 4° from the normal to the ab plane": 1.5}, "hole_density_of_states_mass_mₑ": 1.2, "effective_density_of_valence_states_at_300_K_per_cm3": 3.3e+19, "valence_top_at": "zone-boundary point k = (0, 1, 0)", "distance_to_the_next_valence_band_eV": 0.44}, "structure": {"cell": {"a": 6.994, "b": 12.116, "c": 6.754, "beta": 110.15}, "sites": [["Li", "2a", 0, 0, 0], ["Li", "4g", 0, 0.3281, 0], ["Pa", "2d", 0, 0.5, 0.5], ["Ge", "4h", 0, 0.1651, 0.5], ["Se", "4i", 0.2524, 0, 0.7444], ["Se", "8j", 0.2467, 0.3362, 0.7472]], "relaxed_in": "r²SCAN", "starting_structure": "a calculated one from the Alexandria database"}, "ground_state": {"method": "r²SCAN", "program": "dft", "energy_above_hull_meV_per_atom": 32, "magnetic_order": "none"}, "notes_on_the_results": {"notes": ["Electrons, whose edge lies at the zone-boundary point k = (0, 1, 0.5): 28.6 mₑ at 8° from a, 29.6 along b and 100 at 8° from the normal to the ab plane, with a harmonic mean of 38.2. Their density-of-states mass, with all bands and valleys, is 16.5 mₑ. At the edge's own wavevector, the next band lies 0.09 eV higher. Among the states within 0.1 eV of the edge, that vertical distance falls to about 0.05 eV.", "The remaining notes are on the crystal's structure and ground state.", "At its size, the gap in r²SCAN is typically 20 to 40% too narrow, by our tests, and can be under half the real one."], "on_the_method": {"known_error": "We have no test on bands as narrow as its electrons', whose masses depend strongly on the functional, and whose real carriers often hop as small polarons."}}, "run_times": {"this_property": ["r²SCAN single point with band energies, 5 runs (12 atoms, 36 k-points): from 9 s (bands at 68 k-points) to 29 s (bands at 289 k-points) on 16 vCPUs (Intel Xeon), summing to 1.7 min.", "BoltzTraP2, band interpolation and Boltzmann transport (12 atoms, 8 bands, 584 irreducible k-points): 4 s on 4 vCPUs (AMD EPYC).", "Together these used 28 vCPU-minutes."]}}